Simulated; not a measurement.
{"formula": "Rb2TeI6", "space_group": "Fm-3m", "property": "relaxed structure and ground state", "method": {"name": "optB88-vdW", "program": "VASP 6.6.1", "in_general": "The crystal is relaxed with density functional theory in VASP, a plane-wave PAW code, using optB88-vdW, a nonlocal van der Waals functional, with spin. DFT starts from a learned potential's guess (PET-MAD or PET-OMat) where that lies near the starting structure, and from the starting structure too where the guess goes far. A few collinear magnetic orders are tried wherever a moment survives, and the relaxation keeps the starting symmetry unless such an order lowers it. All this is at 0 K, for perfectly ordered crystals, without zero-point energy, spin–orbit coupling or a Hubbard U. VASP gives the energies, forces and stresses, and our own optimiser moves the atoms and the cell, with the stress corrected for the finite cutoff.", "caveats": ["Spin–orbit coupling, which is left out, may narrow this gap. In our tests on 207 iodides, pooled over methods from PBE and r²SCAN to hybrids and G₀W₀, it took 0.2 eV off the gap in the median, and up to 0.5."]}, "structure": {"cell": {"a": 11.63}, "sites": [["Rb", "8c", 0.25, 0.25, 0.25], ["Te", "4a", 0, 0, 0], ["I", "24e", 0.255, 0, 0]], "relaxed_in": "optB88-vdW", "starting_structure": "a calculated one from the Materials Cloud three-dimensional crystals database, as copied in the data set Massive Atomic Diversity", "before_relaxation": {"space_group": "Fm-3m", "cell": {"a": 11.494}, "sites": [["Rb", "8c", 0.25, 0.25, 0.25], ["Te", "4a", 0, 0, 0], ["I", "24e", 0.2546, 0, 0]]}}, "values": {"volume_Å3_per_atom": 43.7, "density_g_per_cm3": 4.48, "formation_energy_eV_per_atom": -0.805, "band_gap_eV": 1.03, "least_direct_gap_eV": 1.42, "magnetic_order": "none"}, "notes_on_the_results": {"notes": ["Relaxed Rb₂TeI₆: space group Fm-3m, 9 atoms in the primitive cell, 43.70 Å³ per atom, 4.48 g/cm³", "Neighbours: Rb has 12 I at 4.11 Å [RbI₁₂ cuboctahedron]. Te has 6 I at 2.97 Å [TeI₆ octahedron]. I has 1 Te at 2.97 Å and 4 Rb at 4.11 Å.", "Formation energy: −0.805 eV per atom, from bcc Rb (space group Im-3m), trigonal Te (space group P3_121) and solid I₂ (space group Cmce).", "Magnetism: no moments survive from a start with parallel spins.", "Band gap (optB88-vdW): 1.03 eV, indirect, from Γ to L. The least direct gap is 1.42 eV, at L. Spin–orbit coupling, which is left out, may narrow this gap. In our tests on 207 iodides, pooled over methods from PBE and r²SCAN to hybrids and G₀W₀, it took 0.2 eV off the gap in the median, and up to 0.5."]}, "run_times": {"this_calculation": ["VASP, optB88-vdW single point (9 atoms, 16 k-points, spin-polarised, light settings): 38 s on 16 vCPUs (AMD EPYC).", "The learned potential PET-OMat, finite-difference Hessian to precondition DFT's relaxation, 2 runs (9 atoms): 11 s each on 4 vCPUs (AMD EPYC).", "VASP, optB88-vdW relaxation, 2 runs (9 atoms): 2.6 min (16 k-points, 5 steps) and 4.2 min (4×4×4 k-mesh, 3 steps) on 16 vCPUs (AMD EPYC).", "VASP, optB88-vdW single point with band energies (9 atoms, 3×3×3 k-mesh, bands at 35 k-points): 74 s on 16 vCPUs (AMD EPYC).", "Together these used 2.3 vCPU-hours."]}}